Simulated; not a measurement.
{"formula": "Fe3Al2B2", "space_group": "P2/m", "property": "orbital make-up of the electronic states", "method": {"name": "r²SCAN, with Löwdin's projections of the states", "program": "our DFT code", "known_error": "In our tests on 61 crystals, our DFT code and VASP agreed within 0.05 eV on a centre and 1 point on a share nine times in ten, but another choice of orbitals often changes a share by 10 to 60% of itself, and typically moves a centre by 0.1 eV, or by 0.3 for an early metal's d and 0.7 for a metal's p."}, "notes": ["Our DFT code projects the states on free atoms' orbitals, made orthogonal by Löwdin's method, and our own script averages over energy, so counts and shares are approximate.", "A shell's centre is the mean energy of the middle 80% of its filled states, over all its element's atoms, and its marks are the means around their 10% and 90% points. Its count includes its share of the bonds, so a formally empty shell has one too.", "Energies are from the Fermi level, and states are counted down to −12 eV, or −17 for Al 3p and B 2p. A shell may have gaps between its marks, so its centre is a mean and needn't be a level. Weight in a distant band can pull a mark far out, and the centre too.", "Densities of states are of both spins, and are converged to about 5%, except beside narrow peaks and in dips. Those at the Fermi level are averaged over about 0.1 eV, so beside a steep edge they take in its tail.", "The rest of the states lies in shells that aren't named, such as most elements' outer s, or in no orbital, as between the atoms. Most metals' empty p shells aren't projected on, so their neighbours' counts and shares take in part of that weight.", "The remaining notes are on the crystal's structure and ground state.", "r²SCAN puts the magnetic metals Cr, Fe and Co too low in energy beside many of their compounds, so one that has been made can seem unstable, most of all where that element is among its competing phases.", "r²SCAN can give a metal moments that are too large, or that the real one lacks, and can choose the wrong order."], "values": {"filled_shells": {"Fe 3d": {"electrons_per_atom": 7.0, "centre_eV": -2.32, "lower_mark_eV": -5.1, "upper_mark_eV": -0.6}, "Al 3p": {"electrons_per_atom": 2.2, "centre_eV": -4.5, "lower_mark_eV": -9.0, "upper_mark_eV": -1.5}, "B 2p": {"electrons_per_atom": 2.7, "centre_eV": -5.57, "lower_mark_eV": -9.8, "upper_mark_eV": -2.1}}, "states_at_the_fermi_level_per_eV_per_atom": 0.36, "mean_states_per_eV_per_atom_in_ranges_from_the_fermi_level": {"−1.5 to 0 eV": 0.8, "−0.3 to 0 eV": 0.4, "0 to 0.3 eV": 0.28, "0 to 1.5 eV": 0.38}, "shares_at_the_fermi_level_percent": {"Fe 3d": 74, "Al 3p": 10, "B 2p": 8, "the rest": 8}, "states_at_the_fermi_level_per_eV_per_atom_of_its_element": {"Fe 3d": 0.62, "Al 3p": 0.13, "B 2p": 0.1}}, "structure": {"cell": {"a": 5.744, "b": 2.799, "c": 8.689, "beta": 98.51}, "sites": [["Fe", "2m", 0.0362, 0, 0.2216], ["Fe", "2m", 0.2305, 0, 0.548], ["Fe", "2m", 0.4458, 0, 0.8447], ["Al", "2n", 0.234, 0.5, 0.0114], ["Al", "2n", 0.3989, 0.5, 0.341], ["B", "2n", 0.0289, 0.5, 0.4011], ["B", "2n", 0.228, 0.5, 0.7413]], "relaxed_in": "r²SCAN", "starting_structure": "a calculated one from the Open Quantum Materials Database"}, "ground_state": {"method": "r²SCAN", "program": "our DFT code", "energy_above_hull_meV_per_atom": 3, "magnetic_order": "antiferromagnetic"}, "notes_on_the_results": {"notes": ["Within 1.5 eV of the Fermi level the density of states, per eV and atom and averaged over about 0.1 eV, is highest (1.14) at the lower end of that range. Within 1.5 eV of the Fermi level it is lowest (0.23) at +0.25 eV."]}, "run_times": {"this_property": ["Our DFT code, r²SCAN single point with density of states (28 atoms, 294 k-points, 2,028-point k-mesh for the density of states, spin-polarised): 5.3 min on 16 vCPUs (AMD EPYC)."]}}